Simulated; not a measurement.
{"molecule": "CF2=CH", "what": "The cross section and rate for the ionisation of 2,2-difluorovinyl radical by electrons, with its polarisability, in the gas", "formula": "C2HF2", "smiles": "[CH]=C(F)F", "about": "Each species is calculated as one molecule in vacuum, in its lowest form found. Molecules are chosen to fill series, and some have never been made.", "series": ["The ions of fluorovinyl radicals, in the gas"], "method": {"structure": "The lowest form found of the neutral, a doublet, from starts that the learned potential OrbMol-v2 proposed. It was relaxed in ωB97X-D3(BJ), in PySCF.", "cross_section": "The binary-encounter-Bethe (BEB) model of Kim and Rudd (Phys. Rev. A 50, 3954), a formula with no fitted constant, on the binding and kinetic energies of Hartree–Fock orbitals from PySCF 2.15.1. Those are in def2-TZVP. The level with the largest share (97%) of the orbital that ωB97X-D3(BJ)'s ion lacks is moved to ωB97M-V's vertical ionisation energy, as is any that lies above that, and the others keep Hartree–Fock's energies, which are often too deep. The rates depend strongly on those levels, so they're rougher than the peak. It's the total over all the ions that a collision gives, but leaves out excitation followed by autoionisation. Orbitals of like energies are listed together.", "on_G₀W₀'s_levels": "The same sum, on ωB97X-D3(BJ)'s orbitals in that basis, with their binding energies from PySCF's G₀W₀ (density-fitted, by analytic continuation), and with no level moved. Each estimates a band of the photoelectron spectrum, without spin–orbit coupling, though beyond about 20 eV a real band often breaks up into satellites. Levels that DFT puts deeper than 40 eV only keep DFT's energies, and are marked so. A level's make-up is Löwdin's, in the free atoms' orbitals. Each spin has levels of its own, which only roughly stand for the ion's multiplets.", "dipole_and_polarisability": "ωB97M-V without its VV10 term, in PySCF, with all electrons in x2c-TZVPPall and diffuse functions. The polarisability is the electronic part alone, from the dipole in small static fields."}, "checks_against_measurements": ["On 13 measured peak cross sections of main-group molecules (etchants, CO2 and halides of Si, Ga, Ge and Sn), BEB on Hartree–Fock's levels is off by a mean of 1.54 Å² (20.6%), and it misses the limits that were set beforehand (20% in values, 50% in their differences, and 85% of those with the right sign). Its mean signed error is -9.8%, and its largest is 3.71 Å². Its differences between related molecules are 38% off, and 10 of the 11 that are clearly not zero have the right sign. On those 13, BEB on G₀W₀'s levels is off by 22.7%, and misses the limits too. On 7 more (alcohols, oxides of nitrogen and C2H2), which are too few to judge, the two are off by 12.5% and 20.6%, or 16.1% and 19.5% with a rough value for SiMe4.", "The rates, and the cross sections away from the peak, aren't checked.", "On 240 measured photoelectron bands up to 20 eV, of 50 small closed-shell molecules with no metal (matched in order), G₀W₀ is off by a mean of 0.24 eV (1.6%) and at most 1.0 eV, which passes the limit of 3% that was set beforehand. On 58 measured first bands of closed shells, many with heavy atoms, G₀W₀ is off by a mean of 0.15 eV (1.3%) and at most 0.5 eV, which passes the limit of 3% that was set beforehand. Radicals' aren't checked.", "On 16 measured polarisabilities (of hydrides, halides, three metallocenes and OsO4), ωB97M-V is off by a mean of 0.31 Å³ (3.6%), which passes the limit of 6% that was set beforehand, as do its trends. It had no case like this one, so this counts as unchecked."], "vertical_ionisation_energy_eV": {"ωB97M-V": 10.55, "PBE0-D3(BJ)": 10.58, "r²SCAN-D4": 10.46, "B2GP-PLYP-D3(BJ)": 10.65, "CCSD(T)": 10.82}, "Hartree–Fock_orbitals_[binding_eV,kinetic_eV,electrons]": [[11.0, 47.3, 1, "moved to the ionisation energy"], [11.8, 38.1, 1], [13.0, 40.7, 1], [17.7, 63.1, 1], [18.1, 79.0, 2], [18.1, 91.8, 1], [18.6, 87.8, 1], [19.0, 88.8, 1], [19.8, 56.9, 1], [20.4, 73.2, 1], [20.8, 58.3, 1], [21.3, 73.9, 2], [21.9, 76.2, 1], [23.5, 69.5, 1], [24.1, 73.7, 1], [28.5, 59.4, 1], [29.7, 52.4, 1], [44.5, 105.7, 2], [46.3, 95.9, 2], [308.8, 436.0, 4], [716.9, 1013.4, 4]], "BEB_cross_section_Å²": {"12 eV": 0.0752, "15 eV": 0.399, "20 eV": 0.995, "30 eV": 2.56, "50 eV": 4.34, "70 eV": 5.05, "100 eV": 5.31, "200 eV": 4.73, "500 eV": 3.05, "1000 eV": 1.92}, "its_peak": {"eV": 103, "Å²": 5.32}, "BEB_rate_coefficient_for_Maxwellian_electrons_m³_per_s": {"kT = 2 eV": {"value": 5.7e-17, "with_the_methods'_highest_and_lowest_ionisation_energies": [5.2e-17, 5.9e-17]}, "kT = 3 eV": {"value": 5.3e-16, "with_the_methods'_highest_and_lowest_ionisation_energies": [5e-16, 5.4e-16]}, "kT = 5 eV": {"value": 4e-15, "with_the_methods'_highest_and_lowest_ionisation_energies": [3.9e-15, 4.1e-15]}, "kT = 10 eV": {"value": 2.6e-14, "with_the_methods'_highest_and_lowest_ionisation_energies": [2.5e-14, 2.6e-14]}}, "on_G₀W₀'s_levels": {"G₀W₀_levels_[binding_eV,kinetic_eV,electrons,make-up]": [[10.7, 48.1, 1, "74% C 2p, 21% F 2p"], [11.2, 46.5, 1, "76% C 2p, 20% F 2p"], [11.4, 42.8, 1, "81% C 2p"], [15.9, 92.5, 2, "96% F 2p"], [16.3, 77.3, 2, "76% F 2p"], [16.4, 89.5, 2, "100% F 2p"], [18.3, 47.4, 1, "32% C 2p, 28% F 2p"], [18.5, 67.5, 2, "71% F 2p, 27% C 2p"], [18.8, 48.6, 1, "36% C 2p, 29% F 2p"], [20.0, 77.9, 2, "73% F 2p"], [21.7, 73.6, 2, "57% F 2p"], [25.3, 58.4, 1, "50% C 2s, 24% C 2p"], [26.0, 55.6, 1, "53% C 2s, 25% C 2p"], [38.4, 106.3, 2, "82% F 2s"], [40.3, 94.8, 2, "72% F 2s"], [282.7, 435.5, 4, "99% C 1s", "DFT's"], [675.1, 1012.8, 4, "100% F 1s", "DFT's"]], "BEB_cross_section_Å²": {"12 eV": 0.11, "15 eV": 0.489, "20 eV": 1.32, "30 eV": 3.2, "50 eV": 5.16, "70 eV": 5.89, "100 eV": 6.13, "200 eV": 5.38, "500 eV": 3.44, "1000 eV": 2.16}, "its_peak": {"eV": 98, "Å²": 6.13}, "BEB_rate_coefficient_for_Maxwellian_electrons_m³_per_s": {"kT = 2 eV": 7.3e-17, "kT = 3 eV": 6.8e-16, "kT = 5 eV": 5.1e-15, "kT = 10 eV": 3.2e-14}, "agreement": "Its first level, at 10.73 eV, is 2% above ωB97M-V's vertical ionisation energy. Its peak is 15% above that on Hartree–Fock's levels, and its rate at kT = 3 eV is 29% above theirs."}, "in_ωB97M-V": {"dipole_moment_D": 1.34, "mean_polarisability_Å³": 4.09}, "atoms_in_ωB97X-D3(BJ)_Å": "C 0.000 0.000 0.000; C -1.244 0.103 -0.366; F -1.895 1.243 -0.566; F -2.056 -0.914 -0.597; H 0.848 0.611 0.244", "run_times": ["ωB97X-D3(BJ) relaxations of a neutral species, with its vibrations, and its single points in four functionals and with spin–orbit coupling, and its ions at that structure, its Hartree–Fock orbitals and its dipole in small fields, in PySCF (5 atoms): 255 s on 4 vCPUs (AMD EPYC).", "ωB97X-D3(BJ) single points of a neutral and its cation, with the neutral's Hartree–Fock orbitals and G0W0 levels, in PySCF (5 atoms): 16 s on 4 vCPUs (AMD EPYC)."]}